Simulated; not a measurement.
{"formula": "Cs3KCo2Br8", "space_group": "P-3m1", "property": "refractive index and optical absorption", "method": {"name": "r²SCAN+U+rVV10 by independent particles, moved to HSE06's gap, without excitons, local fields, phonons or spin–orbit coupling", "program": "dft", "known_error": "We have no test on magnets, and in our tests on 54 other crystals with direct gaps over 1.2 eV, it missed the refractive index measured below the gap by 3% on average."}, "notes": ["In a magnet one shift for all transitions is crude, and those within an ion's own shell, which colour many such crystals, are missing.", "The onsets share the error of HSE06's gap. In our tests on 44 magnetic insulators of 3d metals, HSE06 missed the measured gap, mostly an edge of absorption, by 0.7 eV on average, and was usually too wide.", "The remaining notes are on the crystal's structure and ground state.", "In our tests on five chlorides and bromides, the gap in r²SCAN with a U was up to 1.5 eV too narrow.", "r²SCAN+U+rVV10 can choose the wrong magnetic order, or give one to a crystal that really has none."], "caution": "Some of these results are doubtful; see the notes after them.", "structure": {"cell": {"a": 7.79, "c": 10.057}, "sites": [["Cs", "1a", 0, 0, 0], ["Cs", "2d", "1/3", "2/3", 0.378], ["K", "1b", 0, 0, 0.5], ["Co", "2d", "1/3", "2/3", 0.8013], ["Br", "2d", "1/3", "2/3", 0.0361], ["Br", "6i", 0.1703, 0.8297, 0.7021]], "relaxed_in": "r²SCAN+U+rVV10 (U = 2.3 eV on Co)", "starting_structure": "a calculated one from the Alexandria database"}, "values": {"refractive_index_at_long_wavelengths": 1.69, "electronic_permittivity": 2.84, "refractive_index_at_589_nm": 1.71, "refractive_index_at_589_nm_by_polarisation": {"across c": 1.7, "along c": 1.74}, "birefringence_at_long_wavelengths": 0.039, "birefringence_at_589_nm": 0.044, "abbe_number": 33, "onset_of_direct_absorption_at_1_per_μm_eV": 4.33, "onset_above_band_gap_eV": 0.12, "onset_of_direct_absorption_at_10_per_μm_eV": 4.58, "direct_absorption_at_589_nm_per_μm": 0, "efficiency_of_an_ideal_solar_cell_0.5_μm_thick_by_direct_absorption_percent": 0.0}, "ground_state": {"method": "r²SCAN+U+rVV10", "program": "dft", "energy_above_hull_meV_per_atom": 44, "magnetic_order": "antiferromagnetic"}, "notes_on_the_results": {"notes": ["Every transition is moved up by 0.98 eV, which makes the least direct gap 4.22 eV, as in HSE06. That is also its band gap, to within 0.02 eV.", "The transition across r²SCAN+U+rVV10's least direct gap is forbidden or nearly so: its Kane energy 2|p|²/m is under 0.01 eV. The first transition at that point whose mean Kane energy is 1 eV or more lies 1.45 eV higher.", "Some polarisation reaches 1 per μm at 4.31 eV, and at 4.50 eV all of them do, a spread of 0.20 eV. By axis, it is first reached at 4.32 eV across c and 4.35 eV along c. In between, the strongest absorption falls back to 1.1 per μm, at 4.46 eV.", "Up to 11 eV, the mean ε₂, smoothed by 0.1 eV, has 5 peaks, of which the lowest in energy and the most prominent are 0.83 at 4.7 eV, 3.5 at 7.7 eV, 3.5 at 8.4 eV and 3.6 at 10.0 eV.", "The order of its spins splits polarisations that the given structure makes alike, so the spread of the onsets is unsure, and the birefringence may owe something to that order."]}, "run_times": {"this_property": ["HSE06 single point with band energies (28 atoms, 4 k-points, bands at 7 k-points, spin-polarised): 2.7 min on 32 vCPUs (Intel Xeon).", "r²SCAN+U+rVV10 single point with independent-particle optics (28 atoms, 72 k-points, 323 bands, k·p interpolation between the k-points, spin-polarised): 8.9 min on 16 vCPUs (Intel Xeon).", "r²SCAN+U+rVV10 single point with independent-particle optics (28 atoms, 72 k-points, 1 k-point for the optics, 90 empty bands, spin-polarised): 3.4 min on 16 vCPUs (Intel Xeon).", "Together these used 4.7 vCPU-hours."]}}